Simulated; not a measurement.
{"formula": "Y4Mg3Zn", "space_group": "P4/mmm", "property": "magnetic ground state among collinear orders", "method": {"name": "r²SCAN", "program": "dft", "known_error": "On metals with no moment on V to Ni or in an f shell in our tests, it told rightly whether a magnet has a net moment or is an antiferromagnet in 4 of 7, gave moments to 7 of 18 that have no magnetic order, and made weak magnets' moments several times too large. Its competing phases and elements may have used any of our builds. Put on one zero, their energies agreed within 0.13 meV per atom in nine of ten, but about one magnetic run in fifty ended in another state."}, "notes": ["The moments are spins alone, and a site's is that within a sphere whose radius is about 0.4 of its atom's shortest bond.", "A label such as Y1 counts that element's sites, in the structure's order.", "The polarisation is averaged over about 0.1 eV."], "caution": "Some of these results are doubtful; see the notes after them.", "values": {"magnetic_order": "ferromagnetic", "kind_of_order_is_decided_in_this_method": false, "net_moment_μB_per_formula_unit": 0.45, "magnetisation_T": 0.025, "site_moments_μB": {"Y1": 0.12, "Y2": -0.03}, "spin_polarisation_at_fermi_level_percent": 5, "list_of_orders": [{"order": "weak moments", "energy_meV_per_magnetic_atom": 0}, {"order": "no moments", "energy_meV_per_magnetic_atom": 10.3}]}, "structure": {"cell": {"a": 3.707, "c": 15.368}, "sites": [["Y", "2g", 0, 0, 0.1304], ["Y", "2g", 0, 0, 0.3901], ["Mg", "1c", 0.5, 0.5, 0], ["Mg", "2h", 0.5, 0.5, 0.2577], ["Zn", "1d", 0.5, 0.5, 0.5]], "relaxed_in": "r²SCAN", "starting_structure": "a calculated one from the Alexandria database"}, "ground_state": {"method": "r²SCAN", "program": "dft", "energy_above_hull_meV_per_atom": 5}, "notes_on_the_results": {"notes": ["By their coarse meshes of k-points, the list's energies can be several meV off.", "The magnetic order is undecided, since a rougher run with opposed spins, which are slight within the atomic spheres, ended near or below parallel spins and wasn't followed up. The values are for the lowest of the other states. DFT often gives a metal weak moments that the real one lacks, so this one's may not be real.", "No state is clearly lower than this one, of those found from seven collinear starts. The list's distances and energies, per magnetic atom, are from rougher runs with fewer k-points, on the structure relaxed from parallel spins. With the full k-points, and relaxed only where that promised a gain, the best other state, which has no moments, lies 12.4 meV per magnetic atom higher. One rougher run, whose opposed spins are slight within the atomic spheres, ended 1.2 meV per magnetic atom below parallel spins, and isn't counted among the other states. So parallel spins may lead by less or not at all. The atoms that count as magnetic here are half of the Y."]}}